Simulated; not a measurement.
{"formula": "MgMn4O8", "space_group": "Pc", "property": "piezoelectric response", "method": {"name": "r²SCAN+U (U = 1.7 eV on Mn), from the Berry phases and stresses of strained cells, the Born charges and the vibrations at Γ, at 0 K, with those charges from Berry phases, and with the electronic permittivity in HSE06, in its magnetic order and averaged over that order's domains", "program": "dft", "known_error": "In our tests of r²SCAN on three crystals like wurtzite, d₃₃ was 2 to 20% from the measured one, and a soft crystal's coefficients, or those whose electrons' and atoms' parts largely cancel, can be much further off; none of those tests was on a magnet."}, "notes": ["Perturbation theory here doesn't take r²SCAN with spin, so the electronic permittivity, on which k² and g rest in part, is HSE06's. In our tests HSE06's electronic permittivity was 5% below the measured one in MnO, and 7 to 25% below PBEsol+U's in four oxides.", "The coefficients are the independent ones of one structural domain, in Voigt's notation, with x along a and y in the plane of a and b. e is for a held strain, and d for a free crystal. Both change sign in the inverted crystal.", "The remaining notes are on the crystal's structure and ground state.", "In our tests on oxides, the gap in r²SCAN with a U missed measured ones by 0.5 eV on average, and was about as often too wide as too narrow.", "r²SCAN+U can choose the wrong magnetic order, or give one to a crystal that really has none."], "caution": "The crystal's structure or ground state is in some doubt; see the notes after the results.", "values": {"largest_longitudinal_e_C_per_m2": 0.17, "largest_longitudinal_d_pC_per_N": 1.3, "largest_shear_d_pC_per_N": 2.5, "size_of_hydrostatic_d_pC_per_N": 0.7, "largest_longitudinal_g_mV_m_per_N": 14.7, "largest_thickness_coupling_k2_percent": 0.1, "largest_shear_thickness_coupling_k2_percent": 0.5, "largest_clamped_film_e31f_C_per_m2": 0.3, "largest_harvesting_figure_GPa": 1.0, "e_C_per_m2": {"e11": -0.04, "e12": -0.22, "e13": -0.05, "e15": 0.13, "e24": -0.14, "e26": -0.02, "e31": 0.14, "e32": -0.11, "e33": -0.01, "e35": 0.03}, "d_pC_per_N": {"d11": 0.1, "d12": -1.2, "d13": 0.5, "d15": 1.6, "d24": -1.9, "d26": -0.8, "d31": 1.0, "d32": -0.8, "d33": -0.2, "d35": 0.5}, "elastic_constants_GPa": {"C11": 219, "C12": 73.6, "C13": 111, "C22": 220, "C23": 110, "C33": 183, "C44": 76.4, "C55": 77.6, "C66": 39.6, "C15": -5.7, "C25": -0.4, "C35": -1.3, "C46": -5.1}}, "structure": {"cell": {"a": 5.952, "b": 5.969, "c": 9.996, "beta": 126.25}, "sites": [["Mg", "2a", 0, 0.2465, 0], ["Mn", "2a", 0.1433, 0.244, 0.3782], ["Mn", "2a", 0.6355, 0.0067, 0.1176], ["Mn", "2a", 0.6363, 0.2344, 0.3779], ["Mn", "2a", 0.6335, 0.4865, 0.6274], ["O", "2a", 0.4109, 0.4445, 0.39], ["O", "2a", 0.4128, 0.2291, 0.1361], ["O", "2a", 0.4198, 0.23, 0.6122], ["O", "2a", 0.4334, 0.0071, 0.3902], ["O", "2a", 0.8483, 0.4769, 0.3656], ["O", "2a", 0.8538, 0.2083, 0.6079], ["O", "2a", 0.8646, 0.2581, 0.1386], ["O", "2a", 0.8724, 0.0269, 0.3602]], "relaxed_in": "r²SCAN+U (U = 1.7 eV on Mn)", "starting_structure": "a calculated one from the Alexandria database"}, "ground_state": {"method": "r²SCAN+U", "program": "dft", "energy_above_hull_meV_per_atom": 61, "magnetic_order": "ferrimagnetic", "kind_of_order_is_decided_in_this_method": false}, "notes_on_the_results": {"notes": ["The longitudinal e is largest in size along (x, y, z) = (0.20, 0.84, 0.51), at −0.17 C/m². Of that, +0.08 comes from the electrons with the atoms held, and −0.25 from the atoms' shifts.", "A plate's most nearly longitudinal thickness vibration has a coupling k² of up to 0.1%, with the plate's normal along (x, y, z) = (0.30, 0.85, 0.44). Along it, the static permittivity with the cell held is 10.5, and the stiffness against stretching is 219 GPa. A shear thickness vibration's k² is up to 0.5%, with the normal along (x, y, z) = (0.58, 0.50, 0.64). Its motion is along (x, y, z) = (−0.68, 0.73, 0.06), with an e of 0.17 C/m² in size and a stiffness at zero field of 72.2 GPa. The static permittivity along that normal is 10.0.", "In a film that its substrate holds in the plane, the transverse coefficient e₃₁,f, which is the charge on its faces for a stretch in the plane, is up to 0.30 C/m² in size, with the film's normal along (x, y, z) = (0.87, 0.00, 0.50). With that normal, e₃₁,f is −0.30 C/m² for a stretch along (x, y, z) = (0.00, 1.00, 0.00), against −0.17 for one across that. Of the −0.30, +0.10 comes from the electrons with the atoms held, and −0.40 from the atoms' shifts, to which the vibration at 332 cm⁻¹ (37% Mg, 33% Mn and 30% O, by kinetic energy) gives −0.24. The harvesting figure e₃₁,f²/ε is up to 1.0 GPa, with the normal along (x, y, z) = (0.86, 0.00, 0.51), where the film's relative permittivity is 9.8.", "In size, the largest longitudinal d is 1.3 pC/N, along (x, y, z) = (0.79, 0.00, 0.62). The largest voltage coefficient g of a plate with electrodes on its faces, which is d over the free crystal's permittivity, both along its normal, is 14.7 mV m/N, along (x, y, z) = (0.78, 0.00, 0.62). The largest shear coefficient of any cut is 2.5 pC/N in size, with the field along (x, y, z) = (0.62, 0.52, 0.60), and the shear in a plane that contains the field. The hydrostatic coefficient, which is the polarisation that an equal pressure on all sides gives, is 0.7 pC/N in size.", "For comparison, the crystal was relaxed again and calculated wholly in PBEsol, with a U of 3.9 eV on Mn. Its volume there is 0.6% larger. Its gap on the k-mesh is then 0.69 eV. That gives a largest longitudinal e of 0.19 C/m² and d of 1.6 pC/N. That relaxation, and any run in PBEsol with phonons or Berry phases, count in this record's times, but not in its values.", "The remaining notes are on the crystal's structure and ground state.", "Another structure of this formula, one from the Materials Project in space group R-3m, lies 10 meV per atom below the crystal.", "The magnetic order is undecided, since the lowest states are too close to rank with confidence.", "The gap depends on the order: in r²SCAN+U and on the same k-points, another state, with opposed spins and no net moment, has a gap that is 0.39 eV wider.", "In its magnetic order, a distortion shifts atoms by up to 0.01 Å, which is averaged out in the structure that is given."]}, "run_times": {"this_property": ["r²SCAN+U finite-difference Γ-point phonons with their ground state (26 atoms, 90 k-points, spin-polarised): 89 min on 16 vCPUs (Intel Xeon).", "r²SCAN+U single point with Berry-phase polarisation, 170 runs (26 atoms, spin-polarised): from 53 s to 6.6 min (both of those: 245 k-points) on 16 vCPUs, summing to 4.9 h.", "HSE06 single point (26 atoms, 36 k-points, spin-polarised): 12 min on 16 vCPUs (Intel Xeon).", "HSE06 DFPT permittivity and Born charges with their ground state (26 atoms, 36 k-points, further k-points of its own for the field's response, spin-polarised): 11 min on 32 vCPUs (AMD EPYC).", "PBEsol+U single point, 4 runs (26 atoms, spin-polarised): from 10 s (36 k-points) to 81 s (192 k-points) on 16 vCPUs, summing to 2.2 min.", "PBEsol+U search for the lowest filling of the orbitals (26 atoms, 8 k-points, spin-polarised, light settings): 10 s on 4 vCPUs (AMD EPYC).", "PBEsol+U relaxation (26 atoms, 64 k-points, spin-polarised, 7 steps): 31 s on 16 vCPUs (AMD EPYC).", "PBEsol+U single point with band energies, 3 runs (26 atoms, 140 k-points, spin-polarised): from 40 s (bands at 15 k-points) to 3.4 min (bands at 29 k-points) on 16 vCPUs, summing to 5.4 min.", "PBEsol+U DFPT Γ-point phonons, permittivity and Born charges with their ground state (26 atoms, 84 k-points, further k-points of its own for the field's response, spin-polarised): 11 min on 16 vCPUs (AMD EPYC).", "PBEsol+U single point with Berry-phase polarisation, 13 runs (26 atoms, 384 k-points, spin-polarised): 79 s to 2.0 min each on 16 vCPUs (AMD EPYC), summing to 21 min.", "Together these used 122 vCPU-hours."]}}